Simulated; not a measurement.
{"formula": "LaFe2Ga9", "space_group": "P6/mmm", "property": "relaxed structure and formation energy", "method": {"name": "r²SCAN", "program": "dft", "known_error": "On magnetic metals in our tests, it missed measured formation enthalpies by 0.08 eV per atom and volumes by 2% on average. Its competing phases and elements may have used any of our builds. Put on one zero, their energies agreed within 0.13 meV per atom in nine of ten, but about one magnetic run in fifty ended in another state."}, "notes": ["A learned potential took the relaxation's first steps, and DFT finished it. No distortion of lower symmetry was looked for, except any that an order of spins or orbitals brings, so the crystal may be unstable against one.", "The hull is built from a list of measured and predicted phases of these elements, in the same method. Most of those were relaxed by a learned potential and then loosely by DFT, which in a few left the potential's cell as it was.", "In our tests the cohesive energies of 22 transition metals missed by 0.4 eV per atom on average, and a compound carries its elements' errors in proportion.", "The states at the Fermi level are averaged over about 0.1 eV.", "A label such as Ga1 counts that element's sites, in the structure's order.", "The formation energy is relative to double hcp La, ferromagnetic bcc Fe and α-Ga.", "Our list of phases has no other structure of this formula, so none was compared.", "r²SCAN puts the magnetic metals Cr, Fe and Co too low in energy beside many of their compounds, so one that has been made can seem unstable, most of all where that element is among its competing phases. In our tests, the formation energies of CoSb, Co₂P, Zr₂Co, HfCo₂, FeGe, FeSi and Cr₃Si lay about 0.1 to 0.2 eV per atom above measured ones, but those of Pt's alloys with Cr or Fe (CrPt₃, FePt, FePt₃ and Fe₃Pt) lay about as far below.", "r²SCAN can give a metal moments that are too large, or that the real one lacks, and can choose the wrong order."], "structure": {"cell": {"a": 7.856, "c": 3.852}, "sites": [["La", "1a", 0, 0, 0], ["Fe", "2c", "1/3", "2/3", 0], ["Ga", "3f", 0.5, 0, 0], ["Ga", "6m", 0.208, 0.416, 0.5]], "relaxed_in": "r²SCAN", "before_relaxation": {"source": "a calculated one from the Alexandria database", "space_group": "P6/mmm", "cell": {"a": 7.944, "c": 3.829}, "sites": [["La", "1a", 0, 0, 0], ["Fe", "2c", "1/3", "2/3", 0], ["Ga", "3f", 0.5, 0, 0], ["Ga", "6m", 0.2063, 0.4126, 0.5]]}}, "values": {"formation_energy_eV_per_atom": -0.227, "energy_above_hull_meV_per_atom": 69, "cohesive_energy_eV_per_atom": 3.46, "band_gap_eV": 0.0, "states_at_fermi_level_per_eV_per_atom": 0.26, "unenhanced_sommerfeld_coefficient_mJ_per_K2_per_mol_of_atoms": 0.61, "density_g_per_cm3": 7.08, "volume_Å3_per_atom": 17.16, "magnetic_order": "antiferromagnetic", "kind_of_order_is_decided_in_this_method": true, "net_moment_μB_per_formula_unit": 0.0, "dimensions_of_bonding": 3, "is_polar": false, "nearest_neighbours_Å": {"Fe–Ga": 2.27, "La–Ga": 3.42}, "neighbours": {"La": "12 Ga at 3.42 Å and 2 La at 3.85 Å", "Fe": "9 Ga (3 at 2.27 and 6 at 2.57 Å) [tricapped trigonal prism]", "Ga1": "2 Fe at 2.27 Å (180° apart) and 8 Ga at 2.81 Å", "Ga2": "2 Fe at 2.57 Å, 8 Ga (4 at 2.81, 2 at 2.83 and 2 at 2.95 Å) and 2 La at 3.42 Å"}, "shortest_distances_of_other_pairs_Å": {"Fe–Fe": 3.85}, "lowest_mixture_of_other_formulas": [{"formula": "La2FeGa10", "space_group": "I4/mmm", "share_of_atoms": 0.542, "formation_energy_eV_per_atom": -0.459, "structure_is_by_analogy": true}, {"formula": "FeGa3", "space_group": "P4_2/mnm", "share_of_atoms": 0.4, "formation_energy_eV_per_atom": -0.103, "structure_is_from": "the Materials Project"}, {"formula": "Fe3Ga4", "space_group": "C2/m", "share_of_atoms": 0.058, "formation_energy_eV_per_atom": -0.113, "structure_is_from": "the Materials Project"}], "energy_above_that_mixture_meV_per_atom": 69}, "run_times": {"relaxation_and_ground_state": ["The learned potential PET-OMat, first guess at the structure, which DFT may not use (12 atoms): 10 s on 4 vCPUs (AMD EPYC).", "r²SCAN single point, 7 runs (12 atoms): from 19 s (250 k-points, light settings) to 50 s (250 k-points, spin-polarised, light settings) on 4 vCPUs (Intel Xeon), summing to 4.3 min.", "r²SCAN single point, 5 runs (spin-polarised): from 13 s (24 atoms, 5×5×5 k-mesh, light settings) to 38 s (24 atoms, 7×7×7 k-mesh) on 16 vCPUs (Intel Xeon), summing to 2.0 min.", "r²SCAN relaxation, 5 runs (spin-polarised): from 8 s (12 atoms, 250 k-points, 2 steps) to 43 s (24 atoms, 5×5×5 k-mesh, 6 steps) on 16 vCPUs, summing to 2.0 min.", "r²SCAN single point with band energies (24 atoms, 7×7×7 k-mesh, bands at 80 k-points, spin-polarised): 48 s on 16 vCPUs (Intel Xeon).", "Together these used 95 vCPU-minutes."]}}